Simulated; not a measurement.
{"material": "amorphous Sc₀.₇Si₀.₃O₁N₀.₄₃ on GaN", "family": "amorphous insulators on GaN and silicon carbide", "design": {"channel": "GaN", "host": "Sc", "guest": "Si", "share": 0.3, "nitrogen": 0.3}, "what": "one cell of amorphous Sc₀.₇Si₀.₃O₁N₀.₄₃", "formula": "Sc32N20O46Si14", "method": "Quenched from the melt with the learned potential PET-MAD, which also gave the vibrations, and relaxed with its cell in r²SCAN (our DFT code). The gap with vibrations is from one snapshot, so its difference from the gap at rest is noisy. A gap is at Γ. It passes over one filled level for every 20 anions, and up to as many empty ones that are spread over fewer than ten atoms. The optical permittivity is from r²SCAN in VASP.", "check_against_measurements": {"summary": "Barriers for holes were compared with 18 photoemission values from three groups, mostly of simple oxides on GaN. A change of insulator within one group's values was 0.63 eV off, against 1.03 eV for predicting no change, but among the metal oxides alone it was hardly better than predicting no change. Barriers for electrons failed the same check (1.6 eV off, no better than no change), and oxynitrides, the interface's own dipole and the other properties are unchecked.", "properties": {"barrier for holes": {"bar": "missed, with an error in a change of 0.63 eV, where 0.5 was allowed and predicting no change gives 1.03", "least_change_taken_as_resolved": "0.65 eV"}}, "failed": {"barrier for electrons": "an error in a change of 1.63 eV, against a bar of 0.50 and 1.60 for predicting no change"}}, "known_limit": "Against 12 measured cases on GaN and SiC, ten of this method's conduction edges were within about 0.8 eV, as often high as low. MgO's was about 3 eV too low, and that of an oxide of Al and Ti 1.5 eV too high. So a change in the barrier for electrons between insulators was no better than predicting none.", "caveats": ["By our own rule, a cell is partly crystallised if its cations' strongest Bragg peak is over half a perfect crystal's. Glassy ones have 0.15 to 0.4 of it, and some lie between.", "The hybrid's gaps of these glasses can miss those of real films by about 2 eV either way. Silica's is 9.9 eV against a measured 8.9 (Afanas'ev and Stesmans, 2000), and MgO's barriers on GaN are 2.3 eV for holes and 0.1 for electrons, against a measured 1.2 and 2.8 (Supardan and colleagues, 2019)."], "quench_ps": 13.8, "partly_crystallised": false, "gap_ev": {"r2scan": 3.315, "hse06": 4.321, "dielectric_dependent_pbe0": 5.037, "dielectric_dependent_pbe0_with_vibrations": 4.928}, "cations": {"Sc": {"anions_around": 5.562, "median_bond_angstrom": 2.128}, "Si": {"anions_around": 4.0, "median_bond_angstrom": 1.679}}, "largest_force_left_ev_angstrom": 0.054, "structure_from_learned_potential": {"lattice_angstrom": [[11.315, 0.0, 0.0], [0.0, 11.315, 0.0], [0.0, 0.0, 11.315]], "sites_fractional": [["Si", 0.8976, 0.2965, 0.8587], ["Sc", 0.5924, 0.6571, 0.0974], ["O", 0.0121, 0.8706, 0.1765], ["Sc", 0.4242, 0.1672, 0.7764], ["N", 0.4087, 0.6246, 0.1114], ["O", 0.3346, 0.8689, 0.8621], ["Si", 0.9629, 0.2833, 0.2036], ["Sc", 0.3409, 0.7087, 0.9693], ["Si", 0.2711, 0.5084, 0.8551], ["O", 0.6185, 0.8946, 0.4231], ["Sc", 0.1615, 0.3732, 0.3121], ["N", 0.2519, 0.1587, 0.8661], ["N", 0.5056, 0.8443, 0.7123], ["O", 0.7638, 0.5759, 0.1869], ["N", 0.243, 0.4349, 0.4825], ["O", 0.1613, 0.7506, 0.6822], ["O", 0.4052, 0.5712, 0.847], ["N", 0.1013, 0.9935, 0.7699], ["O", 0.5987, 0.1285, 0.3663], ["Si", 0.4089, 0.6603, 0.2561], ["N", 0.7838, 0.2602, 0.9604], ["O", 0.5501, 0.6773, 0.2834], ["N", 0.1799, 0.6198, 0.9025], ["Sc", 0.1003, 0.5807, 0.5055], ["O", 0.9352, 0.5168, 0.5582], ["Sc", 0.0622, 0.5035, 0.0045], ["N", 0.5344, 0.031, 0.8947], ["O", 0.4875, 0.2595, 0.1124], ["O", 0.3669, 0.5342, 0.3192], ["Si", 0.4845, 0.8942, 0.852], ["O", 0.2153, 0.0741, 0.1089], ["Sc", 0.7506, 0.427, 0.0809], ["Si", 0.3525, 0.5357, 0.4638], ["Sc", 0.9705, 0.1192, 0.4502], ["O", 0.8304, 0.3412, 0.2428], ["Si", 0.2407, 0.0324, 0.4483], ["Sc", 0.5671, 0.4725, 0.8402], ["Sc", 0.8453, 0.7315, 0.1569], ["O", 0.2779, 0.3189, 0.1877], ["Sc", 0.3715, 0.167, 0.2076], ["Sc", 0.8688, 0.5409, 0.3496], ["Si", 0.2586, 0.7778, 0.4373], ["O", 0.9386, 0.8418, 0.7204], ["O", 0.5098, 0.0965, 0.6255], ["O", 0.1632, 0.9733, 0.3345], ["O", 0.8454, 0.2376, 0.4928], ["Sc", 0.6009, 0.9432, 0.5997], ["O", 0.4493, 0.9966, 0.1906], ["N", 0.3354, 0.1294, 0.3891], ["Sc", 0.4063, 0.4267, 0.0893], ["Sc", 0.9772, 0.8525, 0.3601], ["O", 0.5183, 0.2951, 0.8454], ["N", 0.3053, 0.6628, 0.5215], ["O", 0.6999, 0.596, 0.8253], ["Sc", 0.6122, 0.9837, 0.2609], ["Sc", 0.687, 0.7325, 0.4069], ["O", 0.8374, 0.013, 0.9532], ["Sc", 0.2058, 0.9881, 0.9173], ["Sc", 0.7222, 0.2446, 0.3669], ["N", 0.7533, 0.747, 0.5818], ["Sc", 0.9263, 0.3369, 0.6233], ["O", 0.0548, 0.8588, 0.9516], ["N", 0.6946, 0.0848, 0.1119], ["O", 0.0266, 0.3411, 0.9192], ["N", 0.9432, 0.1894, 0.7585], ["O", 0.6907, 0.8362, 0.163], ["Si", 0.8166, 0.6244, 0.9016], ["O", 0.9365, 0.9249, 0.523], ["Si", 0.8199, 0.1323, 0.0409], ["N", 0.264, 0.4121, 0.9697], ["Sc", 0.9132, 0.0136, 0.7946], ["Sc", 0.0519, 0.0598, 0.2058], ["N", 0.3245, 0.7731, 0.3049], ["Si", 0.6101, 0.4595, 0.5213], ["O", 0.9149, 0.0223, 0.3208], ["O", 0.7672, 0.9742, 0.6711], ["O", 0.1107, 0.755, 0.4379], ["Sc", 0.5895, 0.1914, 0.9844], ["O", 0.245, 0.46, 0.7211], ["Sc", 0.2957, 0.9206, 0.2083], ["Sc", 0.1301, 0.1622, 0.7264], ["O", 0.1324, 0.0806, 0.5375], ["Sc", 0.6804, 0.9233, 0.0044], ["N", 0.5916, 0.481, 0.0235], ["Sc", 0.7927, 0.5833, 0.6605], ["O", 0.2269, 0.8149, 0.0799], ["O", 0.0229, 0.6663, 0.0924], ["N", 0.047, 0.2275, 0.317], ["O", 0.8528, 0.4003, 0.7668], ["Sc", 0.1801, 0.2586, 0.0033], ["O", 0.8695, 0.5186, 0.9851], ["O", 0.6514, 0.4602, 0.6563], ["Sc", 0.0986, 0.9038, 0.6183], ["O", 0.0481, 0.5147, 0.3541], ["O", 0.3357, 0.2593, 0.6309], ["O", 0.529, 0.799, 0.9611], ["N", 0.9509, 0.1692, 0.1054], ["Si", 0.0832, 0.7947, 0.0759], ["O", 0.9171, 0.6332, 0.7996], ["N", 0.8608, 0.7213, 0.3398], ["Sc", 0.0598, 0.7361, 0.8183], ["O", 0.0458, 0.3914, 0.1504], ["O", 0.7074, 0.5372, 0.4474], ["Sc", 0.4695, 0.1926, 0.4903], ["O", 0.1036, 0.3129, 0.6185], ["O", 0.4777, 0.5095, 0.5245], ["N", 0.2803, 0.903, 0.5245], ["Si", 0.8392, 0.8594, 0.6174], ["O", 0.5975, 0.331, 0.4588], ["Si", 0.2387, 0.3642, 0.6135], ["Sc", 0.3429, 0.7842, 0.6641], ["O", 0.7884, 0.7419, 0.9799]]}, "structure_after_r2scan": {"lattice_angstrom": [[10.857, -0.141, -0.062], [-0.141, 11.284, -0.165], [-0.062, -0.165, 11.776]], "sites_fractional": [["Si", 0.8948, 0.281, 0.8688], ["Sc", 0.5939, 0.6567, 0.1021], ["O", 0.0128, 0.8869, 0.1698], ["Sc", 0.424, 0.1596, 0.7723], ["N", 0.3946, 0.6202, 0.1143], ["O", 0.3257, 0.8506, 0.8506], ["Si", 0.9675, 0.2995, 0.2028], ["Sc", 0.3394, 0.7029, 0.9688], ["Si", 0.2598, 0.5012, 0.8524], ["O", 0.6099, 0.8856, 0.4217], ["Sc", 0.1734, 0.4038, 0.3165], ["N", 0.2501, 0.1512, 0.8698], ["N", 0.5104, 0.8466, 0.7167], ["O", 0.7663, 0.5821, 0.1721], ["N", 0.2533, 0.4317, 0.4967], ["O", 0.1577, 0.7322, 0.6674], ["O", 0.3994, 0.5659, 0.8416], ["N", 0.1129, 0.9737, 0.7615], ["O", 0.613, 0.1141, 0.3825], ["Si", 0.4007, 0.6531, 0.2552], ["N", 0.7779, 0.2519, 0.9697], ["O", 0.5485, 0.6673, 0.2801], ["N", 0.1714, 0.6163, 0.8996], ["Sc", 0.1118, 0.5956, 0.5288], ["O", 0.9573, 0.5353, 0.6017], ["Sc", 0.0523, 0.5087, 0.0035], ["N", 0.5239, 0.0261, 0.9024], ["O", 0.4839, 0.2598, 0.1127], ["O", 0.3566, 0.5299, 0.3259], ["Si", 0.4804, 0.8875, 0.8519], ["O", 0.2195, 0.0804, 0.1209], ["Sc", 0.746, 0.4223, 0.0822], ["Si", 0.3664, 0.5332, 0.4685], ["Sc", 0.0019, 0.1638, 0.4553], ["O", 0.8267, 0.3456, 0.2385], ["Si", 0.2535, 0.0309, 0.4504], ["Sc", 0.5548, 0.464, 0.8553], ["Sc", 0.8436, 0.7487, 0.1542], ["O", 0.2726, 0.3279, 0.1863], ["Sc", 0.3648, 0.1728, 0.212], ["Sc", 0.8802, 0.5505, 0.3134], ["Si", 0.2694, 0.7793, 0.4353], ["O", 0.9347, 0.8263, 0.7084], ["O", 0.5131, 0.0988, 0.6248], ["O", 0.1708, 0.9735, 0.3365], ["O", 0.85, 0.2508, 0.4901], ["Sc", 0.5951, 0.9408, 0.5943], ["O", 0.4469, 0.9995, 0.198], ["N", 0.342, 0.1374, 0.3936], ["Sc", 0.3979, 0.4251, 0.0897], ["Sc", 0.9856, 0.8687, 0.3606], ["O", 0.5202, 0.2864, 0.8485], ["N", 0.3216, 0.6661, 0.5155], ["O", 0.6901, 0.5816, 0.8153], ["Sc", 0.6091, 0.976, 0.2706], ["Sc", 0.6876, 0.7286, 0.4004], ["O", 0.8311, 0.008, 0.9645], ["Sc", 0.2101, 0.9807, 0.9114], ["Sc", 0.741, 0.2293, 0.3558], ["N", 0.7421, 0.7439, 0.5725], ["Sc", 0.8986, 0.3647, 0.6243], ["O", 0.0423, 0.8653, 0.9449], ["N", 0.6932, 0.0863, 0.1243], ["O", 0.0211, 0.3415, 0.9333], ["N", 0.9532, 0.1637, 0.7938], ["O", 0.678, 0.8369, 0.1643], ["Si", 0.8, 0.617, 0.9067], ["O", 0.9323, 0.9141, 0.5193], ["Si", 0.8202, 0.1315, 0.0493], ["N", 0.2631, 0.4089, 0.9642], ["Sc", 0.9134, 0.992, 0.8091], ["Sc", 0.056, 0.0755, 0.2162], ["N", 0.3183, 0.7694, 0.301], ["Si", 0.6402, 0.4588, 0.4888], ["O", 0.9276, 0.0453, 0.339], ["O", 0.7661, 0.9708, 0.6708], ["O", 0.115, 0.7644, 0.4454], ["Sc", 0.5814, 0.1879, 0.9882], ["O", 0.2188, 0.4498, 0.7248], ["Sc", 0.2904, 0.9171, 0.2065], ["Sc", 0.1296, 0.1503, 0.7283], ["O", 0.1397, 0.0707, 0.5378], ["Sc", 0.6651, 0.9287, 0.0165], ["N", 0.584, 0.4814, 0.0239], ["Sc", 0.8011, 0.6078, 0.6685], ["O", 0.2261, 0.8237, 0.066], ["O", 0.0138, 0.679, 0.0846], ["N", 0.0569, 0.2519, 0.3128], ["O", 0.8449, 0.3753, 0.7791], ["Sc", 0.1745, 0.2534, 0.9991], ["O", 0.8569, 0.5099, 0.9791], ["O", 0.7156, 0.4501, 0.6064], ["Sc", 0.0989, 0.8943, 0.6067], ["O", 0.0528, 0.5267, 0.3758], ["O", 0.3154, 0.2495, 0.6481], ["O", 0.5178, 0.7966, 0.9601], ["N", 0.9587, 0.1792, 0.1102], ["Si", 0.0754, 0.8084, 0.0664], ["O", 0.9105, 0.6436, 0.8202], ["N", 0.8647, 0.7339, 0.325], ["Sc", 0.0657, 0.7396, 0.8106], ["O", 0.0338, 0.4236, 0.161], ["O", 0.7247, 0.5382, 0.4069], ["Sc", 0.4885, 0.1917, 0.4882], ["O", 0.0822, 0.2956, 0.6032], ["O", 0.5059, 0.5148, 0.5147], ["N", 0.2996, 0.9042, 0.5216], ["Si", 0.8345, 0.858, 0.6101], ["O", 0.6069, 0.331, 0.4287], ["Si", 0.2235, 0.3554, 0.6154], ["Sc", 0.3463, 0.7813, 0.6617], ["O", 0.7583, 0.7268, 0.9885]]}, "run_times": ["r²SCAN and HSE06 on the channel's crystal in our DFT code (4 atoms): 11 s on 16 vCPUs (Intel Xeon).", "melt, quench and vibrations of the glass with PET-MAD, 6 runs (112 atoms): 2,162 to 3,816 s each on 4 vCPUs (AMD EPYC).", "r²SCAN relaxation of the glass in our DFT code, 6 runs (112 atoms): 128 to 988 s each on 16 vCPUs (AMD EPYC, Intel Xeon).", "levels of the glass in our DFT code, once with HSE06 and twice with dielectric-dependent PBE0, 6 runs (112 atoms): 221 to 437 s each on 16 vCPUs (AMD EPYC).", "melt and quench of the insulator on the channel with PET-MAD, 10 runs (298 atoms): 1,197 to 2,655 s each on 16 vCPUs (AMD EPYC, Intel Xeon).", "r²SCAN relaxation of the stack in our DFT code, 10 runs (388 atoms): 313 to 947 s each on 16 vCPUs (AMD EPYC, Intel Xeon)."]}